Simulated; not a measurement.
{"formula": "Pd6Au5Te", "space_group": "Immm", "property": "Mössbauer parameters", "of": {"nucleus": "197Au"}, "method": {"name": "r²SCAN", "program": "dft", "known_error": "Those of linear gold(I) were 11 to 38% too small, and those of square-planar gold(III) up to 1.9 mm/s off, most of all where the measured one is near zero."}, "notes": ["Spin–orbit coupling is left out, which can move the gradients at and beside Au and Te. In our tests it moved some heavy elements' by next to nothing, and Bi's in Bi₂Se₃ by over half.", "Where the asymmetry is near 1, the signs and Vzz's axis say little."], "values": {"sites": {"Au1": {"isomer_shift_mm_per_s": null, "quadrupole_splitting_mm_per_s": 0.6, "Vzz_1e21_V_per_m2": 4.88, "asymmetry": 0.99}, "Au2": {"isomer_shift_mm_per_s": null, "quadrupole_splitting_mm_per_s": 0.28, "Vzz_1e21_V_per_m2": 2.68, "asymmetry": 0.12, "Vzz_axis": "along b"}, "Au3": {"isomer_shift_mm_per_s": null, "quadrupole_splitting_mm_per_s": 0.68, "Vzz_1e21_V_per_m2": 6.01, "asymmetry": 0.61, "Vzz_axis": "along c"}}}, "structure": {"cell": {"a": 4.338, "b": 7.218, "c": 12.78}, "sites": [["Pd", "4g", 0, 0.2742, 0], ["Pd", "8l", 0, 0.2346, 0.3411], ["Au", "2b", 0, 0.5, 0.5], ["Au", "4i", 0, 0, 0.1587], ["Au", "4j", 0.5, 0, 0.3097], ["Te", "2c", 0.5, 0.5, 0]], "relaxed_in": "r²SCAN", "starting_structure": "a calculated one from the Alexandria database"}, "ground_state": {"method": "r²SCAN", "program": "dft", "energy_above_hull_meV_per_atom": 14, "magnetic_order": "none"}, "notes_on_the_results": {"notes": ["The parameters are for atoms at rest. Velocities are for the γ ray of 77.3 keV. The splitting has the sign of eQVzz, for the ground level's tabulated quadrupole moment Q of +547 mb (Stone, IAEA, INDC(NDS)-0833, 2021). A site's number counts its element's sites in the structure's order.", "At Au1 the isomer shift comes out as +0.10 mm/s.", "At Au1 the asymmetry is so near 1 that the quadrupole splitting and Vzz have no sign.", "At Au2 the isomer shift comes out as −0.04 mm/s.", "At Au3 the isomer shift comes out as +0.64 mm/s.", "By Löwdin's projections in the DFT code, Au1's d orbitals hold 9.75 electrons, and dxy + dx²−y² − (dxz + dyz)/2 − dz² is +0.02, with z along the axis of Vzz; Au2's d orbitals hold 9.78 electrons, and dxy + dx²−y² − (dxz + dyz)/2 − dz² is −0.01, with z along the axis of Vzz; Au3's d orbitals hold 9.76 electrons, and dxy + dx²−y² − (dxz + dyz)/2 − dz² is 0.00, with z along the axis of Vzz. These counts move charge from anions to cations, so they compare only between sites with like neighbours, and to about 0.03 electron. A positive imbalance makes Vzz more positive, but uneven p orbitals, which aren't counted, often outweigh it.", "The isomer shift is against a source in Pt, from the density at the nucleus by a straight line that is fitted to the measured shifts of 12 sites. It misses those by nearly a fifth of their range, so the shift isn't given as a value."]}, "run_times": {"this_property": ["r²SCAN single point with electric field gradients (12 atoms, 960 k-points): 2.4 min on 4 vCPUs (Intel Xeon).", "r²SCAN single point with electric field gradients on a coarser k-mesh as a check (12 atoms, 480 k-points): 94 s on 4 vCPUs (Intel Xeon).", "r²SCAN single point (12 atoms, 480 k-points): 40 s on 16 vCPUs (Intel Xeon).", "Together these used 26 vCPU-minutes."]}}